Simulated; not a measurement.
{"formula": "CdAlSbTe", "space_group": "R3m", "property": "electronic permittivity and Born charges", "method": {"name": "HSE06 perturbation theory, with the ions held, on the structure from r²SCAN+rVV10", "program": "dft", "known_error": "In our tests of HSE06 on 19 crystals without moments, the electronic permittivity was typically 2% from the measured one, and at worst 35% too low."}, "notes": ["Those differ slightly, which adds to the error of any difference between the runs, and can by itself fail a check.", "The indices and the reflectance, at normal incidence, hold well below the gap and above the vibrations, and the polarisability is by Clausius and Mossotti's relation. A single permittivity is a mean over directions, and the single index and the reflectance follow from the mean electronic permittivity. The principal indices are listed lowest first, and the birefringence is their spread.", "Tensors have x along a and y in the plane of a and b, and a Born tensor is that of the atom at its site's listed position, with a row for each direction of the field.", "The structure's stability wasn't tested in HSE06.", "The values leave out spin–orbit coupling.", "The remaining notes are on the crystal's structure and ground state.", "The gap in r²SCAN+rVV10 is typically 20 to 30% too narrow, by our tests.", "With spin–orbit coupling a gap in r²SCAN+rVV10 is usually too narrow, so it needn't be nearer the real one than the gap without."], "caution": "Some of these results are doubtful; see the notes after them.", "structure": {"cell": {"a": 4.44, "c": 22.177}, "sites": [["Cd", "3a", 0, 0, 0], ["Al", "3a", 0, 0, 0.4946], ["Sb", "3a", 0, 0, 0.1249], ["Te", "3a", 0, 0, 0.614]], "relaxed_in": "r²SCAN+rVV10", "starting_structure": "a calculated one from the Materials Project"}, "values": {"electronic_permittivity": 8.62, "refractive_index": 2.94, "principal_refractive_indices": [2.921, 2.921, 2.964], "birefringence": 0.043, "reflectance_below_the_gap": 0.242, "electronic_polarisability_Å3_per_formula_unit": 21.6, "electronic_permittivity_tensor": [[8.53, 0, 0], [0, 8.53, 0], [0, 0, 8.79]], "born_charges_e": [{"site": "Cd", "mean": 2.06, "tensor": [[1.98, 0, 0], [0, 1.98, 0], [0, 0, 2.22]]}, {"site": "Al", "mean": 2.08, "tensor": [[2.04, 0, 0], [0, 2.04, 0], [0, 0, 2.17]]}, {"site": "Sb", "mean": -1.84, "tensor": [[-2.03, 0, 0], [0, -2.03, 0], [0, 0, -1.46]]}, {"site": "Te", "mean": -2.3, "tensor": [[-1.98, 0, 0], [0, -1.98, 0], [0, 0, -2.93]]}]}, "ground_state": {"method": "r²SCAN+rVV10", "program": "dft", "energy_above_hull_meV_per_atom": 15, "magnetic_order": "none"}, "notes_on_the_results": {"notes": ["Where the gap without exact exchange is narrow or closed, as it is here, HSE06's electronic permittivity can be far off."]}, "run_times": {"this_property": ["HSE06 single point (4 atoms, 64 k-points): 8 s on 16 vCPUs (AMD EPYC).", "HSE06 DFPT permittivity and Born charges with their ground state (4 atoms, 64 k-points): 4.2 min on 16 vCPUs (AMD EPYC).", "HSE06 DFPT permittivity and Born charges with their ground state (4 atoms, 256 k-points, 864-point k-mesh for the field's response in a reduced basis, 3×3×3 k-mesh for the exact exchange in that response): 9.6 min on 32 vCPUs (AMD EPYC).", "r²SCAN DFPT permittivity and Born charges with their ground state (4 atoms, 64 k-points): 1.9 min on 4 vCPUs (Intel Xeon).", "r²SCAN DFPT permittivity and Born charges with their ground state (4 atoms, 196 k-points, 784-point k-mesh for the density and further k-points of its own for the field's response): 1.9 min on 4 vCPUs (Intel Xeon 6975P-C).", "Together these used 6.5 vCPU-hours."]}}